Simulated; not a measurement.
{"series": "Pt adatoms on Pt(111), with a quarter monolayer of an adsorbate", "what_changes": "the adsorbate", "about": "These values are gathered from the members' own records, and the series may have further members that aren't given here. A pair of members is compared in the methods that have both. The methods disagree on it if two put it in opposite orders, each by more than any stated margin, and it's otherwise too close to tell if one is within that margin. Signs are counted likewise. A percentage is null where the mean size is within the margin. Agreement between methods doesn't show that they're right.", "quantities": [{"quantity": "barrier for hopping, in the easiest direction, in eV", "methods_and_checks": [{"for": ["none"], "about": "Plane-wave PAW in the DFT code. Sites and paths were searched on a learned potential that was corrected to each member's first method, and were converged in every semilocal one, while any hybrid's values are single points. A barrier for hopping is the highest saddle on the lowest route that was found from the adatom's lowest site to a copy of it, less that site's energy. On flat faces, mostly of metals, r²SCAN+rVV10's barriers have a median error of 26% against 87 measurements, which misses our mark of 20%."}, {"for": ["N", "O", "S"], "about": "Plane-wave PAW in the DFT code. Sites and paths were searched on a learned potential that was corrected to each member's first method, and were converged in every semilocal one, while any hybrid's values are single points. A barrier for hopping is the highest saddle on the lowest route that was found from the adatom's lowest site to a copy of it, less that site's energy. On flat faces, mostly of metals, r²SCAN+rVV10's barriers have a median error of 26% against 87 measurements, which misses our mark of 20%. No strained, capped, alloyed or partly covered metal was among them."}], "members": [{"member": "none", "note": "Its own record lists a doubt.", "r²SCAN+rVV10": 0.375, "PBEsol": 0.335, "RPBE": 0.316}, {"member": "N", "note": "Its own record lists a doubt.", "r²SCAN+rVV10": 0.388, "PBEsol": 0.475, "RPBE": 0.279}, {"member": "O", "note": "Its own record lists a doubt, and the adatom is only metastable on the surface. A rearranged structure has an adsorption energy of -4.85 eV in r²SCAN+rVV10.", "r²SCAN+rVV10": 0.728, "PBEsol": 0.719, "RPBE": 0.747}, {"member": "S", "note": "Its own record lists a doubt.", "r²SCAN+rVV10": 0.462, "PBEsol": 0.603, "RPBE": 0.358}], "agreement": {"margin": 0.02, "all methods": {"on_each_member's_sign": {"agree": 4, "disagree": 0}, "on_each_pair's_order": {"agree": 5, "disagree": 1}}, "PBEsol against r²SCAN+rVV10": {"on_each_member's_sign": {"agree": 4, "disagree": 0}, "on_each_pair's_order": {"agree": 5, "disagree": 0, "too_close_to_tell": 1}, "mean_difference": 0.0447, "mean_absolute_difference_as_percent_of_the_mean_size": 14.2, "mean_absolute_difference_in_changes_between_members_as_percent_of_their_mean_size": 56.4}, "RPBE against r²SCAN+rVV10": {"on_each_member's_sign": {"agree": 4, "disagree": 0}, "on_each_pair's_order": {"agree": 5, "disagree": 0, "too_close_to_tell": 1}, "mean_difference": -0.0633, "mean_absolute_difference_as_percent_of_the_mean_size": 14.9, "mean_absolute_difference_in_changes_between_members_as_percent_of_their_mean_size": 37.9}}}, {"quantity": "adsorption energy, in eV", "methods_and_checks": ["Plane-wave PAW in the DFT code. Sites and paths were searched on a learned potential that was corrected to each member's first method, and were converged in every semilocal one, while any hybrid's values are single points. An adsorption energy is from the clean slab and the free atom, and is negative where the atom binds. Against 26 measured adsorption energies of metal atoms, nearly all on metals, r²SCAN+rVV10's median error is 26% (0.53 eV; always guessing the measured median gives 15%), and it binds too strongly in 21. That misses our mark of 10%."], "members": [{"member": "none", "note": "Its own record lists a doubt.", "r²SCAN+rVV10": -4.844, "PBEsol": -4.994, "RPBE": -3.876}, {"member": "N", "note": "Its own record lists a doubt.", "r²SCAN+rVV10": -4.086, "PBEsol": -4.325, "RPBE": -3.145}, {"member": "O", "note": "Its own record lists a doubt, and the adatom is only metastable on the surface. A rearranged structure has an adsorption energy of -4.85 eV in r²SCAN+rVV10.", "r²SCAN+rVV10": -4.253, "PBEsol": -4.526, "RPBE": -3.378}, {"member": "S", "note": "Its own record lists a doubt.", "r²SCAN+rVV10": -4.401, "PBEsol": -4.727, "RPBE": -3.394}, {"member": "Cl", "note": "Its own record lists a doubt, and the adatom is only metastable on the surface. A rearranged structure has an adsorption energy of -6.26 eV in PBEsol. In RPBE its slab has a lower, reconstructed top layer, from which any adsorption energy counts.", "PBEsol": -6.146, "r²SCAN+rVV10": -5.9, "RPBE": -4.819}, {"member": "I", "note": "Its own record lists a doubt, and the adatom is only metastable on the surface.", "PBEsol": -5.79, "r²SCAN+rVV10": -5.554, "RPBE": -4.494}], "agreement": {"margin": 0.02, "all methods": {"on_each_member's_sign": {"agree": 6, "disagree": 0}, "on_each_pair's_order": {"agree": 14, "disagree": 0, "too_close_to_tell": 1}}, "PBEsol against r²SCAN+rVV10": {"on_each_member's_sign": {"agree": 6, "disagree": 0}, "on_each_pair's_order": {"agree": 15, "disagree": 0}, "mean_difference": -0.245, "mean_absolute_difference_as_percent_of_the_mean_size": 5.1, "mean_absolute_difference_in_changes_between_members_as_percent_of_their_mean_size": 7.4}, "RPBE against r²SCAN+rVV10": {"on_each_member's_sign": {"agree": 6, "disagree": 0}, "on_each_pair's_order": {"agree": 14, "disagree": 0, "too_close_to_tell": 1}, "mean_difference": 0.989, "mean_absolute_difference_as_percent_of_the_mean_size": 20.4, "mean_absolute_difference_in_changes_between_members_as_percent_of_their_mean_size": 10.6}}}]}